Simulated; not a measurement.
{"formula": "KInGeO4", "space_group": "P2_1/m", "property": "spin–orbit splittings at the band edges", "method": {"name": "r²SCAN with spin–orbit coupling", "program": "dft", "known_error": "In our tests on 11 semiconductors with no atom heavier than tellurium, r²SCAN's split-off energies were typically 5% under the measured ones (in Carrier and Wei, arXiv:cond-mat/0403409), while its gaps are usually too narrow, and its spin splittings have had only one test against measurement (Sakano et al., arXiv:1205.3005)."}, "notes": ["The bands, and so the gap, were made self-consistent with spin–orbit coupling, with no atom moved.", "The crystal has an inversion, which with time reversal keeps every level twofold, so no band's spins are split.", "The remaining notes are on the crystal's structure and ground state.", "The gap in r²SCAN is typically 20 to 30% too narrow, by our tests."], "structure": {"cell": {"a": 5.552, "b": 5.713, "c": 7.286, "beta": 109.07}, "sites": [["K", "2e", 0.1936, 0.25, 0.4401], ["In", "2e", 0.3037, 0.25, 0.9613], ["Ge", "2e", 0.7609, 0.25, 0.8432], ["O", "2e", 0.9543, 0.25, 0.6968], ["O", "2e", 0.9884, 0.25, 0.0737], ["O", "4f", 0.4673, 0.522, 0.1789]], "relaxed_in": "r²SCAN", "starting_structure": "a calculated one from the Alexandria database"}, "values": {"r²SCAN_gap_without_the_coupling_eV": 2.66, "r²SCAN_gap_with_the_coupling_eV": 2.66, "valence_top_at": "Γ", "conduction_bottom_at": "Γ", "valence_spin_splitting_meV": 0, "valence_spin_splitting_coefficient_α_eV_Å": 0, "conduction_spin_splitting_meV": 0, "conduction_spin_splitting_coefficient_α_eV_Å": 0}, "ground_state": {"method": "r²SCAN", "program": "dft", "energy_above_hull_meV_per_atom": 90, "magnetic_order": "none"}, "notes_on_the_results": {"notes": ["Without the coupling, neither edge is a threefold level that lies clear of the other bands, so no split-off energy is given."]}, "run_times": {"this_property": ["r²SCAN+SOC single point with band energies (14 atoms, 48 k-points, with a search for the band edges over many further k-points): 11 s on 16 vCPUs (Intel Xeon)."]}}